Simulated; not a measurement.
{"formula": "AgFeSe2", "space_group": "I-42d", "property": "relaxed structure and ground state", "method": {"name": "RPBE", "program": "dft", "in_general": "The crystal is relaxed with density functional theory in a plane-wave PAW code, using RPBE, a GGA functional, with spin. DFT starts from a learned potential's guess (PET-MAD or PET-OMat) where that lies near the starting structure, and from the starting structure too where the guess goes far. A few collinear magnetic orders are tried wherever a moment survives, and the relaxation keeps the starting symmetry unless such an order lowers it. All this is at 0 K, for perfectly ordered crystals, without zero-point energy, spin–orbit coupling, a Hubbard U or long-range dispersion forces."}, "structure": {"cell": {"a": 6.012, "c": 11.22}, "sites": [["Ag", "4a", 0, 0, 0], ["Fe", "4b", 0, 0, 0.5], ["Se", "8d", 0.2942, 0.25, 0.125]], "relaxed_in": "RPBE", "starting_structure": "a calculated one from the Alexandria database", "before_relaxation": {"space_group": "I-42d", "cell": {"a": 5.92, "c": 11.084}, "sites": [["Ag", "4a", 0, 0, 0], ["Fe", "4b", 0, 0, 0.5], ["Se", "8d", 0.2869, 0.25, 0.125]]}}, "values": {"volume_Å3_per_atom": 25.35, "density_g_per_cm3": 5.27, "formation_energy_eV_per_atom": -0.182, "band_gap_eV": 0.24, "least_direct_gap_eV": 0.56, "magnetic_order": "antiferromagnetic", "net_spin_moment_μB_per_formula_unit": 0.0, "largest_atomic_spin_moment_μB": 3.22}, "notes_on_the_results": {"notes": ["Relaxed AgFeSe₂: space group I-42d, 8 atoms in the primitive cell, 25.35 Å³ per atom, 5.27 g/cm³", "Neighbours: Ag has 4 Se at 2.71 Å [AgSe₄ tetrahedron, angles 106 to 118°]. Fe has 4 Se at 2.40 Å [FeSe₄ tetrahedron]. Se has 2 Fe at 2.40 Å (118° apart) and 2 Ag at 2.71 Å.", "Formation energy: −0.182 eV per atom, from fcc Ag (space group Fm-3m), ferromagnetic bcc Fe (space group Im-3m) and trigonal Se (space group P3_121).", "Magnetism: antiferromagnetic, with no net moment. Spins are opposed in all of the Fe–Fe pairs at 4.11 Å. The spins form alternating (001) layers, 2.8 Å apart. The moments within atomic spheres, whose radii are about 0.4 of each atom's shortest bond and so grow with it, are Fe ±3.22 μB.", "This is the lowest state found from 11 collinear starts. On the structure relaxed from parallel spins, rougher runs with fewer k-points give the states these energies in meV per Fe, by the share of Fe–Fe pairs that are opposed: this order (all at 4.14 Å and none at 6.01 Å), −394; 3/4 at 4.14 Å and half at 6.01 Å, −329; half at 4.14 Å and all at 6.01 Å, −233; half at 4.14 Å and none at 6.01 Å, −233; parallel, 0. With each relaxed and with the full k-points, this state lies 413 meV per Fe below parallel spins. The list leaves out further states, from −135 up.", "Band gap (RPBE): 0.24 eV, indirect, from the zone-boundary point k = (0.5, 0.5, 0) to the zone-boundary point k = (0, 0, 1). The least direct gap is 0.56 eV, at the zone-boundary point k = (0, 0, 1). Here k is in the reciprocal axes of the conventional cell."]}, "run_times": {"this_calculation": ["The learned potential PET-OMat, first guess at the structure, which DFT may not use (8 atoms): 9 s on 4 vCPUs (AMD EPYC).", "RPBE single point, 14 runs: from 6 s (8 atoms, 147 k-points, light settings) to 34 s (8 atoms, 432 k-points, spin-polarised) on 4 vCPUs (AMD EPYC), summing to 3.3 min.", "RPBE single point, 3 runs (16 atoms, spin-polarised, light settings): from 13 s (72 k-points) to 32 s (108 k-points) on 16 vCPUs, summing to 69 s.", "RPBE relaxation (8 atoms, 200 k-points, spin-polarised, 7 steps): 54 s on 4 vCPUs (AMD EPYC).", "RPBE relaxation, 3 runs (8 atoms, spin-polarised): from 8 s (5×5×5 k-mesh, 5 steps) to 28 s (6×6×6 k-mesh, 3 steps) on 16 vCPUs, summing to 50 s.", "RPBE single point with band energies (8 atoms, 6×6×6 k-mesh, bands at 180 k-points, spin-polarised): 23 s on 16 vCPUs (AMD EPYC).", "RPBE single point with band energies (8 atoms, 6×6×6 k-mesh, bands at 35 k-points, spin-polarised): 30 s on 4 vCPUs (AMD EPYC).", "Together these used 57 vCPU-minutes."]}}